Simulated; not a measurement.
{"formula": "Ba3Sr3Ca2", "space_group": "Pmmm", "property": "magnetic ground state among collinear orders", "method": {"name": "r²SCAN", "program": "dft", "known_error": "On metals with no moment on V to Ni or in an f shell in our tests, it told rightly whether a magnet has a net moment or is an antiferromagnet in 4 of 7, gave moments to 7 of 18 that have no magnetic order, and made weak magnets' moments several times too large. Its competing phases and elements may have used any of our builds. Put on one zero, their energies agreed within 0.13 meV per atom in nine of ten, but about one magnetic run in fifty ended in another state."}, "notes": ["The moments are spins alone, and a site's is that within a sphere whose radius is about 0.4 of its atom's shortest bond.", "A label such as Ba3 counts that element's sites, in the structure's order."], "caution": "Some of these results are doubtful; see the notes after them.", "values": {"magnetic_order": "antiferromagnetic", "kind_of_order_is_decided_in_this_method": true, "net_moment_μB_per_formula_unit": 0.0}, "structure": {"cell": {"a": 6.54, "b": 5.268, "c": 12.941}, "sites": [["Ba", "1a", 0, 0, 0], ["Ba", "1c", 0, 0, 0.5], ["Ba", "1f", 0.5, 0.5, 0], ["Sr", "1h", 0.5, 0.5, 0.5], ["Sr", "2r", 0, 0.5, 0.2525], ["Ca", "2s", 0.5, 0, 0.2549]], "relaxed_in": "r²SCAN", "starting_structure": "a calculated one from the Alexandria database"}, "ground_state": {"method": "r²SCAN", "program": "dft", "energy_above_hull_meV_per_atom": 35}, "notes_on_the_results": {"notes": ["By their coarse meshes of k-points, the list's energies can be several meV off.", "The crystal's relaxation moved far from the starting structure.", "Spins are opposed in all of the Ba3–Ba3 pairs at 5.27 Å and in all of the Sr1–Sr1 pairs at 5.27 Å. The spins form alternating (012) layers, 4.1 Å apart. Only some starts reach its moments, and DFT often gives such a metal moments that the real one lacks, so this one's may not be real.", "This is the lowest state found from 20 collinear starts. The list's distances and energies, per magnetic atom, are from rougher runs with fewer k-points, on one structure close to the final one. With the two compared states relaxed and with the full k-points, this state lies 31 meV per magnetic atom below the state without moments. The atoms that count as magnetic here are 1/3 of the Ba and 1/3 of the Sr."]}}